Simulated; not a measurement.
{"formula": "Ba2InSn", "space_group": "P2_1/m", "property": "surface energy and band edges", "of": {"face": "(1 0 -1)", "termination": "2 Ba, with InSn at 0.88 Å beneath it as cut"}, "method": {"name": "r²SCAN on a slab, with HSE06 for the band edges that are marked so", "program": "dft", "known_error": "Magnets with a gap are untested, and on ten faces of other crystals ionisation energies were on average 0.8 eV too low in r²SCAN and 0.4 eV off in HSE06, and up to 1.7 and 1.1 too low."}, "notes": ["The slab was started in the crystal's magnetic order, and no other was tried at the face.", "The cut breaks 4.0 Ba–Sn (3.79 Å) bonds per nm², besides 15.9 Ba–Ba (4.56 to 4.65 Å) and 4.0 Ba–In (3.82 Å) contacts, for the two new faces together.", "The slab's atoms weren't shaken in DFT, so any distortion that orders the orbitals at the face may have been missed. In our tests with a U on six faces whose ions have a choice of orbitals, shaking lowered two surface energies, by 12 and 23%.", "The slab is bare and stoichiometric. A learned potential (PET-OMat) chose its cut and starting positions, from which r²SCAN relaxed it, with its middle held. A reconstruction may have been missed.", "The values leave out spin–orbit coupling.", "The remaining notes are on the crystal's structure and ground state.", "r²SCAN can choose the wrong magnetic order, or give one to a crystal that really has none."], "caution": "The crystal's structure or ground state is in some doubt; see the notes after the results.", "values": {"surface_energy_J_per_m2": 0.3, "ionisation_energy_eV": 2.27, "electron_affinity_eV": 2.06, "ionisation_energy_hse06_eV": 2.3, "electron_affinity_hse06_eV": 2.02, "gap_at_face_eV": 0.21, "tensile_surface_stress_averaged_over_directions_N_per_m": 0.6, "outer_atoms_move_out_from_slab_middle_A": {"Ba": -0.03}}, "structure": {"cell": {"a": 7.024, "b": 4.8, "c": 10.197, "beta": 107.7}, "sites": [["Ba", "2e", 0.2026, 0.25, 0.43], ["Ba", "2e", 0.7104, 0.25, 0.9314], ["In", "2e", 0.6434, 0.25, 0.2849], ["Sn", "2e", 0.1462, 0.25, 0.7853]], "relaxed_in": "r²SCAN", "starting_structure": "a calculated one from the Alexandria database", "slab": {"atoms": 24, "thickness_A": 19.5, "surface_cell": {"a": 4.8, "b": 10.48, "gamma": 90.0}}}, "ground_state": {"method": "r²SCAN", "program": "dft", "energy_above_hull_meV_per_atom": 17, "magnetic_order": "antiferromagnetic"}, "notes_on_the_results": {"notes": ["The remaining notes are on the crystal's structure and ground state.", "In r²SCAN, a gap as narrow as this crystal's is often half the real one, or less."]}, "run_times": {"this_property": ["The learned potential PET-OMat, first guess at the structure, which DFT may not use (8 atoms): 9 s on 4 vCPUs (Intel Xeon).", "The learned potential PET-OMat, screening and relaxations of candidate slabs, 3 runs (at most 96 atoms): from 32 s (1 face) to 2.1 min (14 faces) on 16 vCPUs (AMD EPYC), summing to 3.4 min.", "r²SCAN relaxation in a fixed cell, 10 runs (spin-polarised, cell with vacuum): from 25 s (16 atoms, 15 k-points, 4 steps) to 1.7 min (24 atoms, 15 k-points, 4 steps) on 16 vCPUs, summing to 9.2 min.", "r²SCAN single point, 12 runs (spin-polarised): from 14 s (8 atoms, 108 k-points) to 86 s (16 atoms, 24 k-points, cell with vacuum) on 16 vCPUs, summing to 9.0 min.", "r²SCAN single point, 6 runs (spin-polarised): from 76 s (8 atoms, 96 k-points) to 2.2 min (16 atoms, 12 k-points, cell with vacuum) on 4 vCPUs (Intel Xeon), summing to 9.8 min.", "r²SCAN single point with band energies, 4 runs (24 atoms, spin-polarised, cell with vacuum): from 82 s to 1.9 min (both of those: 18 k-points, bands at 18 k-points) on 16 vCPUs (AMD EPYC), summing to 6.3 min.", "r²SCAN single point with band energies, 2 runs (8 atoms, bands at 1 k-point, spin-polarised): 42 s (30 k-points) and 68 s (60 k-points) on 4 vCPUs (Intel Xeon).", "HSE06 single point with band energies, 3 runs (8 atoms, 30 k-points, spin-polarised): from 34 s (bands at 6 k-points) to 71 s (bands at 14 k-points) on 16 vCPUs, summing to 2.5 min.", "HSE06 single point, 5 runs (16 atoms, spin-polarised, cell with vacuum): from 98 s to 2.2 min (both of those: 12 k-points) on 16 vCPUs, summing to 9.2 min.", "Together these used 11 vCPU-hours.", "These runs were for 5 cuts of its faces together."]}}